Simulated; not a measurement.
{"formula": "Cd4Te3S", "space_group": "Pmm2", "property": "effective masses", "method": {"name": "r²SCAN+rVV10 without spin–orbit coupling or phonons, as the bare bands' conductivity masses, averaged over each edge's carriers at 300 K", "program": "The DFT code and BoltzTraP2 26.3.1", "known_error": "In our tests against HSE06 with spin–orbit coupling, r²SCAN's mean masses were 8% off for the electrons of 12 semiconductors and 13% off for the holes of nine, which were mostly too light."}, "notes": ["A carrier's mass is the harmonic mean over directions.", "The distance to the next band is the least at one k-point, among the states within 0.1 eV of the edge.", "Spin–orbit coupling on its heavy atoms can change the masses markedly.", "Values are capped at 50 mₑ. A heavier mass is only rough, and the interpolation's noise can make it far too light.", "The remaining notes are on the crystal's structure and ground state.", "Without spin–orbit coupling, a narrow gap in r²SCAN+rVV10 of a compound of Sb, Te, Hg or Tl can be too wide as well as too narrow.", "With spin–orbit coupling a gap in r²SCAN+rVV10 is usually too narrow, so it needn't be nearer the real one than the gap without."], "caution": "The crystal's structure or ground state is in some doubt; see the notes after the results.", "values": {"electron_mass_mₑ": 0.11, "electron_masses_by_direction_mₑ": {"along a": 0.11, "along c": 0.11, "along b": 0.11}, "electron_density_of_states_mass_mₑ": 0.11, "effective_density_of_conduction_states_at_300_K_per_cm3": 8.6e+17, "conduction_bottom_at": "Γ", "distance_to_the_next_conduction_band_eV": 1.72, "hole_mass_mₑ": 0.45, "hole_masses_by_direction_mₑ": {"along a": 0.18, "along c": 0.86, "along b": "over 50"}, "hole_density_of_states_mass_mₑ": 1.4, "effective_density_of_valence_states_at_300_K_per_cm3": 4.1e+19, "valence_top_at": "Γ", "distance_to_the_next_valence_band_eV": 0.06}, "structure": {"cell": {"a": 4.493, "b": 9.017, "c": 6.305}, "sites": [["Cd", "1a", 0, 0, 0], ["Cd", "1b", 0, 0.5, 0.0561], ["Cd", "2h", 0.5, 0.2697, 0.4989], ["Te", "1c", 0.5, 0, 0.2673], ["Te", "2g", 0, 0.2628, 0.7653], ["S", "1d", 0.5, 0.5, 0.2623]], "relaxed_in": "r²SCAN+rVV10", "starting_structure": "a calculated one, made by putting other elements into a structure from the Materials Project or the Crystallography Open Database and relaxing it with the learned potential PET-OMat"}, "ground_state": {"method": "r²SCAN+rVV10", "program": "dft", "energy_above_hull_meV_per_atom": 21, "magnetic_order": "none"}, "notes_on_the_results": {"notes": ["Holes, whose edge lies at Γ: 0.18 mₑ along a, 0.86 along c and 64 along b, with a harmonic mean of 0.45. Their density-of-states mass, with all bands and valleys, is 1.38 mₑ. At the edge's own wavevector, the next band lies 0.15 eV lower. Among the states within 0.1 eV of the edge, that vertical distance falls to about 0.06 eV.", "The remaining notes are on the crystal's structure and ground state.", "Another structure of this formula, one from Alexandria in space group Pmn2_1, lies 7 meV per atom below the crystal."]}, "run_times": {"this_property": ["r²SCAN+rVV10 single point with band energies (8 atoms, 96 k-points, bands at 48 k-points): 25 s on 4 vCPUs (AMD EPYC).", "r²SCAN+rVV10 single point with band energies, 5 runs (8 atoms, 96 k-points): from 11 s (bands at 257 k-points) to 19 s (bands at 320 k-points) on 16 vCPUs (AMD EPYC), summing to 76 s.", "BoltzTraP2, band interpolation and Boltzmann transport (8 atoms, 4 bands, 694 irreducible k-points): 17 s on 4 vCPUs (AMD EPYC).", "Together these used 23 vCPU-minutes."]}}